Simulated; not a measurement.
{"material": "HfO2 with Se on 3.12% of the anion sites, stress-free", "wanted": "its permittivity, stiffness and piezoelectric constants", "series": ["Fluorite oxides with 2 Se on anion sites, in a cell of 32 formula units, stress-free: the host changes", "HfO2 with n Se on anion sites, in a cell of 32 formula units, stress-free: the number n changes"], "method": "Plane-wave PAW DFT in our DFT code, at 0 K, in a neutral periodic cell of 32 formula units, Hf32O62Se2, with a smooth cutoff centred at 570 eV (510 in HSE06). Structures were searched with the learned potential PET-MAD, and relaxed on the forces of r²SCAN+rVV10. Vacancies and guest anions are on the lowest sites that a search of each stress-free phase found. The search for the tetragonal phase leans against forms in which Hf and Zr lose their eighth bond, so such a form can lie lower. The cell's edges are relaxed and its angles held, but for the monoclinic one. Values in r²SCAN, PBEsol, LDA and HSE06 are each relaxed again in that functional, on its own lattice. Gaps are between the last filled and the first empty level on four k-points that include Γ, after a search for lower electronic states. Optical permittivities and Born charges are by perturbation theory, on k-points that our DFT code refines. The ions' harmonic response, the stiffness and the Berry phases are by finite differences on the k-point (¼, ¼, ¼), and in HSE06 on those four points.", "definitions": "Permittivities are relative and at fixed strain, stiffnesses are at fixed field, and piezoelectric constants are the proper ones. All are those of one domain, with no part from moving walls, hopping defects or a change of phase. Axes 1, 2 and 3 are x, y and z, which lie along or near each cell's a, b and c. In the polar phase a is the long axis, and c points along the polarisation as counted from the fluorite structure. The tetragonal phase has a cell like the fluorite's, and its fourfold axis is that of its largest shift, which is usually a. d33f is along c, with the plane across it clamped. A mean is a third of the trace. The effective polar frequency is that at which one vibration with all the Born charges' strength would give the ions' part of the permittivity. The shifts are means along axis 3, for a field or a strain along it, and linearity is tested only there. Coordinations are Hoppe's effective ones.", "known_errors": ["Mean errors of r²SCAN+rVV10 against measurements at room temperature, with marks that were set beforehand: monoclinic and polar fluorites' static permittivity, 17% on 4 values (mark 25%); bulk yttria-stabilised zirconia's static permittivity, 21% on 4 values (mark 20%) and 44% on 1 change with doping, which misses; doped tetragonal and cubic films' static permittivity, 41% on 6 values (mark 25%), which misses; yttria-stabilised zirconia's optical permittivity, 9% on 1 value (mark 10%).", "For HfO2 and its alloys alone, the sizes were off by these amounts: static permittivity −31 to +145% (8 values).", "For ZrO2 and its alloys alone, the sizes were off by these amounts: static permittivity −11 to +27% (6 values); optical permittivity +9% (1 value).", "Laboratories differ by up to about half on these permittivities. Stiffnesses, piezoelectric constants, strained films and uncompensated vacancies weren't checked against measurements.", "Against denser k-meshes, in one or two doped cells, the semilocal permittivities, stiffnesses and e33 moved by 0.2% at most, and the shears' e by under 2%, but the one k-point splits tetragonal HfO2's two equal principal values by up to 6%.", "In 16 polar cells VASP, along our DFT code's patterns of shifts, differed on average by 2.9% in the ions' part of ε33, 3.7% in e33 and 0.6% in C33.", "In 3 doped hafnias, the standard deviation between two or three quasi-random arrangements was 0 to 2% in the monoclinic phase's mean static permittivity, 1 to 5% in the polar one's, 18 to 39% in the tetragonal one's and 7 to 43% in e33.", "In 5 doped zirconias, the standard deviation between two or three quasi-random arrangements was 0 to 1% in the monoclinic phase's mean static permittivity, 1 to 10% in the polar one's, 2 to 7% in the tetragonal one's and 3 to 32% in e33."], "doubts": ["Some of these results are doubtful; see the notes after them."], "phases": {"polar orthorhombic (Pca2₁)": {"mean_static_permittivity": {"r²SCAN+rVV10": 23.4, "r²SCAN": 24.0, "PBEsol": 24.6, "LDA": 23.6, "HSE06": 22.9}, "static_permittivity_11_22_33": {"r²SCAN+rVV10": [20.4, 23.7, 26.3], "r²SCAN": [21.0, 24.7, 26.3], "PBEsol": [21.7, 25.6, 26.6], "LDA": [20.5, 24.2, 26.2], "HSE06": [20.1, 23.6, 25.1]}, "mean_optical_permittivity": {"r²SCAN+rVV10": 5.01, "r²SCAN": 4.99, "PBEsol": 5.47, "LDA": 5.5, "HSE06": 4.67}, "e33_C_per_m2": {"r²SCAN+rVV10": -1.64, "r²SCAN": -1.42, "PBEsol": -1.49, "LDA": -1.79, "HSE06": -1.4}, "e31_C_per_m2": {"r²SCAN+rVV10": -1.31, "r²SCAN": -1.59, "PBEsol": -1.22, "LDA": -0.91, "HSE06": -1.63}, "e32_C_per_m2": {"r²SCAN+rVV10": -1.85, "r²SCAN": -1.82, "PBEsol": -1.75, "LDA": -1.85, "HSE06": -1.74}, "e15_C_per_m2": {"r²SCAN+rVV10": -0.21, "r²SCAN": -0.27, "PBEsol": -0.2, "LDA": -0.15, "HSE06": -0.29}, "e24_C_per_m2": {"r²SCAN+rVV10": 0.59, "r²SCAN": 0.61, "PBEsol": 0.65, "LDA": 0.64, "HSE06": 0.55}, "d33_pm_per_V": {"r²SCAN+rVV10": -3.1, "r²SCAN": -2.1, "PBEsol": -2.8, "LDA": -4.2, "HSE06": -2.1}, "d31_pm_per_V": {"r²SCAN+rVV10": -0.6, "r²SCAN": -2.1, "PBEsol": -0.4, "LDA": 1.9, "HSE06": -2.6}, "d32_pm_per_V": {"r²SCAN+rVV10": -4.0, "r²SCAN": -3.6, "PBEsol": -4.2, "LDA": -5.4, "HSE06": -3.1}, "d15_pm_per_V": {"r²SCAN+rVV10": -2.3, "r²SCAN": -3.1, "PBEsol": -2.4, "LDA": -1.7, "HSE06": -3.4}, "d24_pm_per_V": {"r²SCAN+rVV10": 9.3, "r²SCAN": 9.5, "PBEsol": 11.3, "LDA": 12.0, "HSE06": 8.2}, "d33f_pm_per_V": {"r²SCAN+rVV10": -4.74, "r²SCAN": -4.03, "PBEsol": -4.49, "LDA": -5.47, "HSE06": -3.87}, "C11_C22_C33_GPa": {"r²SCAN+rVV10": [391, 363, 357], "r²SCAN": [370, 361, 360], "PBEsol": [369, 345, 344], "LDA": [401, 360, 354], "HSE06": [361, 368, 365]}, "C23_C13_C12_GPa": {"r²SCAN+rVV10": [129, 116, 170], "r²SCAN": [127, 107, 156], "PBEsol": [126, 114, 166], "LDA": [134, 130, 188], "HSE06": [126, 102, 152]}, "C44_C55_C66_GPa": {"r²SCAN+rVV10": [65, 93, 135], "r²SCAN": [66, 87, 129], "PBEsol": [59, 86, 126], "LDA": [57, 95, 136], "HSE06": [69, 86, 128]}, "Hill_bulk_and_shear_moduli_GPa": {"r²SCAN+rVV10": [215, 101], "r²SCAN": [207, 100], "PBEsol": [207, 94], "LDA": [223, 96], "HSE06": [205, 101]}, "gap_eV": {"r²SCAN+rVV10": 2.79, "r²SCAN": 2.81, "PBEsol": 2.33, "LDA": 2.23, "HSE06": 3.57}, "lattice_constants_A": {"r²SCAN+rVV10": [5.271, 5.064, 5.067], "r²SCAN": [5.285, 5.079, 5.085], "PBEsol": [5.266, 5.065, 5.065], "LDA": [5.222, 5.023, 5.017], "HSE06": [5.283, 5.085, 5.088]}, "what_explains_them_in_r²SCAN+rVV10": {"volume_per_cation_site_A3": 33.82, "density_g_per_cm3": 10.528, "by_element": {"Hf": {"coordination": 6.6, "bond_A": 2.139, "bader_charge_e": 2.71, "mean_born_charge_e": 5.21, "shift_against_O_pm_per_MV_per_cm": 0.87, "shift_against_O_pm_per_percent_of_strain": -1.07}, "O": {"coordination": 3.4, "bond_A": 2.136, "bader_charge_e": -1.36, "mean_born_charge_e": -2.63}, "Se": {"coordination": 3.8, "bond_A": 2.577, "bader_charge_e": -1.05, "mean_born_charge_e": -1.69, "shift_against_O_pm_per_MV_per_cm": -0.7, "shift_against_O_pm_per_percent_of_strain": 1.16}}, "largest_shear_stress_that_the_held_shape_leaves_GPa": 0.9, "anions'_mean_polar_shift_A": 0.335, "vacancies'_and_guest_anions'_sites": [{"what": "Se", "bonded_sites": ["Hf", "Hf", "Hf"]}, {"what": "Se", "bonded_sites": ["Hf", "Hf", "Hf"]}], "effective_polar_frequency_per_cm": 289, "ions'_part_of_the_permittivity_33": {"linear": 21.4, "between fields of ±1 MV/cm": 21.4}, "with_the_ions_clamped": {"e33_C_per_m2": 0.54, "C33_GPa": 421}, "ions'_part_of_e33_C_per_m2": {"linear": -2.18, "between strains of ±0.5%": -2.18}}}, "tetragonal (P4₂/nmc)": {"mean_static_permittivity": {"r²SCAN+rVV10": 33.1, "r²SCAN": 28.6, "PBEsol": 28.5, "LDA": 31.9, "HSE06": 26.2}, "static_permittivity's_principal_values": {"r²SCAN+rVV10": [19.9, 36.1, 43.3], "r²SCAN": [19.3, 30.5, 35.9], "PBEsol": [20.4, 30.6, 34.5], "LDA": [20.3, 36.5, 38.9], "HSE06": [19.0, 27.6, 32.0]}, "mean_optical_permittivity": {"r²SCAN+rVV10": 4.93, "r²SCAN": 4.86, "PBEsol": 5.34, "LDA": 5.42, "HSE06": 4.55}, "Hill_bulk_and_shear_moduli_GPa": {"r²SCAN+rVV10": [170, 55]}, "gap_eV": {"r²SCAN+rVV10": 3.24, "r²SCAN": 3.24, "PBEsol": 2.68, "LDA": 2.59, "HSE06": 3.99}, "lattice_constants_A": {"r²SCAN+rVV10": [5.264, 5.102, 5.124], "r²SCAN": [5.318, 5.127, 5.133], "PBEsol": [5.268, 5.106, 5.128], "LDA": [5.192, 5.059, 5.082], "HSE06": [5.318, 5.132, 5.137]}, "share_of_Hf_and_Zr_with_eight_bonds_of_those_that_vacancies_allow": {"r²SCAN+rVV10": 0.38, "r²SCAN": 0.16, "PBEsol": 0.19, "LDA": 0.44, "HSE06": 0.09}, "what_explains_them_in_r²SCAN+rVV10": {"volume_per_cation_site_A3": 34.4, "density_g_per_cm3": 10.35, "by_element": {"Hf": {"coordination": 6.2, "bond_A": 2.127, "bader_charge_e": 2.71, "mean_born_charge_e": 5.21, "shift_against_O_pm_per_MV_per_cm": 1.37}, "O": {"coordination": 3.2, "bond_A": 2.127, "bader_charge_e": -1.36, "mean_born_charge_e": -2.63}, "Se": {"coordination": 3.9, "bond_A": 2.631, "bader_charge_e": -1.06, "mean_born_charge_e": -1.64, "shift_against_O_pm_per_MV_per_cm": 1.14}}, "largest_shear_stress_that_the_held_shape_leaves_GPa": 1.6, "anions'_mean_tetragonal_shift_along_a_b_c_A": [0.35, 0.0, 0.01], "vacancies'_and_guest_anions'_sites": [{"what": "Se", "bonded_sites": ["Hf", "Hf", "Hf", "Hf"]}, {"what": "Se", "bonded_sites": ["Hf", "Hf", "Hf", "Hf"]}], "effective_polar_frequency_per_cm": 231, "ions'_part_of_the_permittivity_33": {"linear": 31.7, "between fields of ±1 MV/cm": 32.0}}}, "monoclinic (P2₁/c)": {"mean_static_permittivity": {"r²SCAN+rVV10": 19.0, "r²SCAN": 19.5, "PBEsol": 20.1, "LDA": 19.1, "HSE06": 18.7}, "static_permittivity's_principal_values": {"r²SCAN+rVV10": [15.7, 19.4, 21.9], "r²SCAN": [16.1, 19.8, 22.6], "PBEsol": [16.4, 20.4, 23.4], "LDA": [15.6, 19.5, 22.2], "HSE06": [15.8, 18.8, 21.6]}, "mean_optical_permittivity": {"r²SCAN+rVV10": 4.87, "r²SCAN": 4.83, "PBEsol": 5.29, "LDA": 5.33, "HSE06": 4.52}, "Hill_bulk_and_shear_moduli_GPa": {"r²SCAN+rVV10": [181, 100]}, "gap_eV": {"r²SCAN+rVV10": 3.3, "r²SCAN": 3.26, "PBEsol": 2.74, "LDA": 2.68, "HSE06": 4.04}, "lattice_constants_A": {"r²SCAN+rVV10": [5.224, 5.121, 5.252], "r²SCAN": [5.259, 5.146, 5.255], "PBEsol": [5.234, 5.125, 5.247], "LDA": [5.177, 5.075, 5.21], "HSE06": [5.268, 5.16, 5.248]}, "what_explains_them_in_r²SCAN+rVV10": {"angles_deg": [90.0, 90.0, 98.7], "volume_per_cation_site_A3": 34.72, "density_g_per_cm3": 10.254, "by_element": {"Hf": {"coordination": 6.6, "bond_A": 2.137, "bader_charge_e": 2.7, "mean_born_charge_e": 5.16, "shift_against_O_pm_per_MV_per_cm": 0.54}, "O": {"coordination": 3.4, "bond_A": 2.135, "bader_charge_e": -1.36, "mean_born_charge_e": -2.61}, "Se": {"coordination": 3.4, "bond_A": 2.562, "bader_charge_e": -1.06, "mean_born_charge_e": -1.73, "shift_against_O_pm_per_MV_per_cm": 0.07}}, "largest_shear_stress_that_the_held_shape_leaves_GPa": 2.6, "vacancies'_and_guest_anions'_sites": [{"what": "Se", "bonded_sites": ["Hf", "Hf", "Hf"]}, {"what": "Se", "bonded_sites": ["Hf", "Hf", "Hf"]}], "effective_polar_frequency_per_cm": 326, "ions'_part_of_the_permittivity_33": {"linear": 14.7, "between fields of ±1 MV/cm": 14.7}}}}, "changes": {"from": "HfO2, stress-free", "the polar phase's mean static permittivity": {"r²SCAN+rVV10": 2.5, "r²SCAN": 2.4, "PBEsol": 2.3, "LDA": 2.5, "HSE06": 2.1, "methods_agree_on_the_sign": "yes"}, "the polar phase's e33, in C/m²": {"r²SCAN+rVV10": -0.24, "r²SCAN": -0.15, "PBEsol": -0.15, "LDA": -0.32, "HSE06": -0.1, "methods_agree_on_the_sign": "yes"}, "the polar phase's d33 with its plane clamped, in pm/V": {"r²SCAN+rVV10": -1.32, "r²SCAN": -0.93, "PBEsol": -1.07, "LDA": -1.83, "HSE06": -0.76, "methods_agree_on_the_sign": "yes"}, "the tetragonal phase's mean static permittivity": {"r²SCAN+rVV10": -46.5, "r²SCAN": -93.5, "PBEsol": -56.9, "LDA": -24.3, "HSE06": -55.1, "methods_agree_on_the_sign": "yes"}, "the monoclinic phase's mean static permittivity": {"r²SCAN+rVV10": 1.7, "r²SCAN": 1.9, "PBEsol": 1.9, "LDA": 1.6, "HSE06": 1.7, "methods_agree_on_the_sign": "yes"}}, "r²SCAN+rVV10_structure_of_the_polar_phase": {"cell_A": [[10.543, 0.0, 0.0], [0.0, 10.129, 0.0], [0.0, 0.0, 10.135]], "fractional_positions": {"Hf": "0.9853 0.9958 0.0025; 0.9826 0.9943 0.4943; 0.0257 0.7949 0.7446; 0.0192 0.7575 0.2504; 0.9877 0.4829 0.0175; 0.9825 0.4954 0.4994; 0.0233 0.2559 0.7512; 0.0183 0.2592 0.2552; 0.7637 0.9913 0.7476; 0.7673 0.9877 0.2538; 0.7399 0.7636 0.0127; 0.7300 0.7539 0.5010; 0.7611 0.4288 0.7482; 0.7689 0.4937 0.2570; 0.7318 0.2543 0.0089; 0.7317 0.2517 0.4902; 0.4856 0.9897 0.0019; 0.4835 0.9928 0.4955; 0.4965 0.7702 0.7442; 0.5167 0.7594 0.2500; 0.4850 0.4951 0.9976; 0.4820 0.4937 0.4961; 0.5082 0.2559 0.7447; 0.5155 0.2615 0.2479; 0.2693 0.9991 0.7494; 0.2665 0.9926 0.2464; 0.2344 0.7587 0.9986; 0.2331 0.7598 0.4928; 0.2634 0.4957 0.7502; 0.2682 0.4933 0.2495; 0.2380 0.2608 0.0021; 0.2348 0.2608 0.4990", "O": "0.8753 0.8606 0.8801; 0.8832 0.8606 0.6233; 0.8680 0.8507 0.3756; 0.8854 0.8568 0.1286; 0.8060 0.5717 0.5162; 0.9457 0.5803 0.3012; 0.8202 0.5889 0.0674; 0.8744 0.3341 0.8871; 0.8781 0.3311 0.6207; 0.8715 0.3507 0.3757; 0.8804 0.3509 0.1320; 0.9386 0.0846 0.8101; 0.8101 0.0819 0.5574; 0.9341 0.0879 0.3153; 0.8154 0.0856 0.0673; 0.6186 0.8983 0.8773; 0.6230 0.9032 0.6251; 0.6192 0.8959 0.3755; 0.6327 0.8984 0.1282; 0.5520 0.6712 0.5470; 0.6862 0.6683 0.3052; 0.5683 0.6642 0.0639; 0.6123 0.3839 0.8774; 0.6255 0.3884 0.6171; 0.6167 0.3949 0.3721; 0.6349 0.3978 0.1253; 0.6888 0.1680 0.8069; 0.5627 0.1619 0.5615; 0.6844 0.1612 0.3101; 0.5647 0.1610 0.0672; 0.3679 0.8619 0.8749; 0.3748 0.8616 0.6185; 0.3680 0.8582 0.3705; 0.3839 0.8539 0.1226; 0.4332 0.5925 0.8162; 0.3116 0.5906 0.5657; 0.4358 0.5878 0.3121; 0.3167 0.5884 0.0639; 0.3675 0.3576 0.8729; 0.3816 0.3613 0.6244; 0.3676 0.3567 0.3734; 0.3846 0.3575 0.1231; 0.4370 0.0891 0.8193; 0.3203 0.0969 0.5724; 0.4340 0.0915 0.3151; 0.3169 0.0882 0.0669; 0.1251 0.9094 0.8771; 0.1354 0.9054 0.6202; 0.1184 0.8985 0.3710; 0.1328 0.8940 0.1230; 0.1950 0.6795 0.8101; 0.0629 0.6762 0.5404; 0.1916 0.6663 0.3084; 0.0689 0.6597 0.0639; 0.1251 0.3895 0.8865; 0.1374 0.3887 0.6258; 0.1194 0.3976 0.3778; 0.1348 0.3930 0.1315; 0.1883 0.1643 0.8182; 0.0675 0.1598 0.5660; 0.1849 0.1610 0.3185; 0.0675 0.1637 0.0694", "Se": "0.9653 0.5609 0.7723; 0.7077 0.6648 0.7781"}}, "notes_on_the_results": {"doubts": ["In every method the tetragonal cell has distorted with the cell's own period, and only 9 to 44% of the Hf and Zr that could have eight bonds keep them. That can halve its permittivity."]}, "run_times": ["one phase's search with PET-MAD, and its r²SCAN+rVV10 relaxations in our DFT code, 6 runs (96 atoms): 1,057 to 5,014 s each on 8 vCPUs (AMD EPYC, Intel Xeon).", "r²SCAN+rVV10 relaxations and responses to fields and strains, for 3 phases, in our DFT code (96 atoms): 11,166 s on 16 vCPUs (Intel Xeon).", "the phases relaxed again in r²SCAN, in our DFT code, with steps from PET-MAD (96 atoms): 485 s on 8 vCPUs (Intel Xeon).", "r²SCAN relaxations and responses to fields and strains, for 3 phases, in our DFT code (96 atoms): 2,843 s on 16 vCPUs (AMD EPYC).", "the phases relaxed again in PBEsol, in our DFT code, with steps from PET-MAD (96 atoms): 859 s on 8 vCPUs (Intel Xeon).", "PBEsol relaxations and responses to fields and strains, for 3 phases, in our DFT code (96 atoms): 1,428 s on 16 vCPUs (AMD EPYC).", "the phases relaxed again in LDA, in our DFT code, with steps from PET-MAD (96 atoms): 196 s on 8 vCPUs (AMD EPYC).", "LDA relaxations and responses to fields and strains, for 3 phases, in our DFT code (96 atoms): 1,461 s on 16 vCPUs (AMD EPYC).", "HSE06 relaxations and responses to fields and strains, for 3 phases, in our DFT code (96 atoms): 549 s on one H100."]}